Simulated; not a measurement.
{"material": "amorphous SiO₂/largely crystalline HfO₂ with an oxide layer of 50% Nd and 50% W", "family": "dipole layers between amorphous silica and largely crystalline hafnia", "design": {"dopant": "W", "codopant": "Nd", "share": 50}, "added_cations_1e14_per_cm2": {"Nd": 3.63, "W": 3.63}, "method": "Learned potentials made this structure. NEP89 quenched the two films, and PET-MAD relaxed them, and then, with every mass set to 25 u, melted the middle of the stack at 5000 K, held it at 3200 K for 4.5 ps, cooled it to 1400 K in 9 ps and then to 100 K, and relaxed it. r²SCAN in our DFT code at 500 eV (PAW, Γ point, dipole correction) then relaxed it for up to 12 steps, towards 0.12 eV/Å. Atoms tagged 0 stayed where the potentials put them, and those tagged 2 moved as one body. The undoped stacks' and crystalline oxides' values were calculated beforehand in our DFT code, with the same PAW files. A threshold shift is the vacuum step of a blank, which is the same stack with a layer of HfO₂, less this stack's. The learned potential is poor for open 4f shells, so it melted La in place of Nd, and only the DFT relaxation tells the two apart. There Nd is trivalent, with its 4f electrons held in the core, so their levels are left out of the gap.", "check_against_measurements": "This method missed its check: for six elements, differences between mean shifts were 0.32 V off, where 0.25 was allowed and predicting no change gives 0.44. That supports a large change's direction, and not its size. The other quantities are unchecked. No measured shift was compared for Nd. No measured shift was compared for W.", "limits": "There is no silicon channel, gate metal or fixed charge, and the layer was put at the interface by hand. The potentials have no explicit long-range electrostatics. PET-MAD's energies favour large dipoles more than r²SCAN's do, so it probably exaggerates differences between layers. The slab's free faces can set its gap. The melt's height is fixed by an assumed volume for each oxide, which the added thickness mostly repeats.", "note": "This is one small glass. Its step scatters from glass to glass by 0.6 to 1.2 V, depending on the layer, so only the mean of many is a prediction. A state's shares are as our DFT code divides it among the atoms, and another division would give other shares.", "caution": "Some of these results are doubtful; see the notes after them.", "zero_of_the_shifts": "The blank only adds HfO₂ to HfO₂, which should shift nothing, yet its vacuum step lies 0.26 ± 0.05 V from that of the stack with no layer, for an unknown cause. So the zero of these shifts is unsure by about that much, and those from the blank were mostly more negative than the measured ones.", "threshold_shift_of_all_cells_V": {"mean": -0.322, "standard_error": 0.081, "cells": 128, "mean_from_the_stack_with_no_layer": -0.058}, "r2SCAN": {"vacuum_step_hafnia_less_silica_eV": -1.393, "slab_gap_eV": 3.075, "highest_filled_state_shares": {"O": 0.93, "Si": 0.03, "Hf": 0.0, "W": 0.02, "Nd": 0.02}, "lowest_empty_state_shares": {"O": 0.41, "Si": 0.02, "Hf": 0.0, "W": 0.56, "Nd": 0.01}, "threshold_shift_V": -0.461, "largest_force_left_eV_per_angstrom": 0.11, "dopants": {"Nd": {"effective_coordination_number": 5.03, "oxygen_bond_angstrom": 2.366, "share_of_its_oxygens_on_Si": 0.31, "share_of_its_oxygens_on_Hf": 0.44}, "W": {"effective_coordination_number": 4.05, "oxygen_bond_angstrom": 1.796, "share_of_its_oxygens_on_Si": 0.25, "share_of_its_oxygens_on_Hf": 0.25}}, "Si_O_Si_bridges": 44, "oxygens_on_one_Si": 8, "O_O_bonds": 0}, "structure_from_the_learned_potentials": {"cell_angstrom": [10.5, 10.5, 30.0], "elements": "O O O O O O O O O O Si O O Si O Si O Si Si Si O O Si O Si Si O O O O O O O O O Si Si Si Si O O O O Si Si Si Si O O O O O O Si O Si Si Si O Si Si O O O Si O O O O O O O Hf O O Hf O O O Hf Hf O Hf O Hf Hf Hf Hf O Hf O O Hf O O O Hf Hf Hf O O O O O O O O O O O O Hf Hf O Hf Hf O O O Hf O O Hf O O O O O Hf O O O O O O Hf O O Hf O O O O Hf O W Nd O O O O O O Nd Nd W O O O Nd O O O W O O O O O W", "tags": "00000010100110011001011100111000000101111111001101010010101110101011111111121122221111221121212211222221111222121122121111112121212212212211222211111111111111111111111111", "positions_angstrom": [[5.554, 1.892, 6.164], [6.562, 4.452, 5.656], [10.26, 9.547, 7.601], [0.335, 1.472, 8.72], [4.855, 10.169, 7.528], [3.696, 0.195, 5.188], [1.01, 2.526, 11.784], [0.95, 10.071, 5.274], [1.953, 3.89, 14.879], [6.982, 8.707, 7.629], [5.445, 3.518, 6.458], [7.846, 0.381, 14.055], [2.928, 1.854, 9.574], [2.313, 3.588, 6.092], [0.058, 5.784, 7.867], [3.549, 7.124, 9.52], [4.912, 0.157, 15.221], [0.138, 5.9, 6.252], [1.889, 1.726, 8.324], [1.304, 9.716, 13.527], [4.656, 7.613, 8.433], [2.45, 6.154, 8.814], [1.31, 8.524, 10.712], [7.872, 3.598, 9.652], [2.177, 0.62, 5.648], [10.296, 10.442, 8.93], [4.972, 3.581, 10.472], [1.322, 8.63, 12.304], [6.871, 1.299, 10.617], [8.821, 9.131, 5.571], [3.919, 3.954, 6.0], [5.776, 3.847, 8.048], [0.394, 7.495, 5.902], [2.238, 0.575, 7.256], [6.264, 9.827, 5.388], [3.606, 2.742, 10.747], [7.304, 8.705, 6.016], [10.313, 1.864, 12.627], [0.879, 5.956, 9.228], [0.692, 4.943, 12.782], [8.71, 10.452, 9.36], [4.12, 6.319, 10.793], [6.471, 8.298, 14.291], [1.21, 4.11, 11.509], [7.601, 5.665, 6.098], [6.919, 4.729, 8.852], [7.406, 10.292, 10.313], [2.817, 10.426, 13.509], [7.612, 5.646, 7.72], [2.817, 8.436, 10.113], [9.173, 5.46, 5.651], [7.864, 9.368, 11.573], [2.057, 3.175, 7.639], [10.387, 9.056, 6.058], [0.678, 9.878, 10.13], [5.102, 0.3, 6.044], [5.164, 5.12, 11.048], [5.566, 8.991, 8.394], [0.554, 4.661, 10.142], [0.514, 4.272, 14.287], [7.772, 2.606, 10.952], [7.103, 7.134, 5.561], [6.397, 5.624, 10.095], [1.957, 2.213, 5.225], [6.17, 3.788, 13.41], [1.336, 4.87, 5.742], [0.234, 0.401, 13.123], [7.257, 3.381, 12.277], [5.325, 4.972, 12.667], [0.476, 7.253, 10.13], [9.13, 1.913, 11.531], [6.055, 9.53, 9.814], [4.598, 2.816, 19.048], [10.06, 1.589, 19.148], [10.147, 4.278, 19.204], [1.287, 7.222, 23.28], [6.588, 2.052, 19.302], [8.2, 6.945, 21.092], [8.286, 5.856, 24.756], [10.037, 4.557, 24.385], [4.789, 1.973, 23.283], [4.789, 5.853, 24.752], [10.088, 5.722, 20.65], [8.322, 1.667, 21.152], [1.224, 2.987, 19.661], [8.072, 8.02, 19.184], [6.535, 9.806, 24.382], [6.54, 4.56, 24.383], [6.444, 9.494, 18.996], [6.523, 0.449, 20.612], [6.535, 8.333, 22.99], [8.095, 4.439, 20.588], [1.286, 1.971, 23.284], [1.387, 6.931, 20.993], [1.286, 8.662, 24.805], [8.285, 0.604, 24.759], [4.776, 8.225, 19.442], [10.064, 0.284, 20.745], [10.035, 9.807, 24.383], [3.038, 3.083, 22.998], [10.037, 3.083, 22.997], [8.284, 8.663, 24.802], [4.79, 3.413, 24.809], [5.525, 10.194, 12.659], [1.192, 9.634, 20.688], [4.786, 6.92, 21.178], [4.923, 4.351, 20.487], [4.783, 0.604, 24.755], [10.037, 8.333, 22.993], [3.037, 8.334, 22.993], [2.845, 1.626, 19.252], [8.286, 7.221, 23.278], [3.058, 5.52, 20.684], [0.619, 9.758, 18.034], [4.786, 7.222, 23.278], [3.038, 4.557, 24.385], [1.236, 1.667, 21.222], [1.288, 5.852, 24.753], [4.848, 9.643, 20.931], [6.468, 5.584, 20.79], [10.005, 7.311, 19.332], [10.037, 0.976, 16.083], [1.494, 8.068, 19.084], [3.134, 9.343, 19.115], [8.288, 3.414, 24.809], [8.45, 9.682, 20.394], [10.034, 5.804, 22.797], [3.246, 6.798, 19.135], [8.287, 1.97, 23.285], [7.921, 3.616, 17.466], [1.286, 3.411, 24.812], [3.029, 0.555, 22.798], [2.821, 4.144, 19.133], [3.037, 5.806, 22.798], [10.032, 0.555, 22.8], [3.042, 0.219, 20.68], [4.786, 8.661, 24.806], [6.534, 0.555, 22.798], [8.452, 2.954, 19.296], [4.756, 1.646, 21.067], [1.284, 0.603, 24.757], [6.538, 5.805, 22.795], [6.54, 3.084, 22.996], [3.035, 9.808, 24.383], [1.201, 2.735, 17.532], [0.924, 0.897, 17.168], [8.117, 2.178, 15.553], [5.007, 8.472, 17.218], [7.261, 0.104, 16.666], [1.066, 9.0, 14.898], [10.271, 5.246, 15.32], [4.889, 4.091, 17.497], [3.871, 1.694, 11.936], [6.669, 5.498, 16.81], [10.158, 7.577, 15.941], [4.448, 0.759, 13.439], [6.403, 6.722, 19.111], [5.391, 2.397, 13.861], [1.375, 6.935, 17.376], [2.356, 4.855, 16.892], [4.83, 0.966, 17.82], [1.284, 4.46, 21.096], [6.878, 4.247, 14.78], [5.56, 10.175, 16.875], [8.182, 7.427, 17.284], [2.301, 0.63, 16.21], [10.04, 2.885, 13.921], [2.795, 4.06, 11.258], [9.124, 8.326, 13.842], [7.679, 9.218, 13.432]]}, "structure_after_r2SCAN": {"cell_angstrom": [10.5, 10.5, 30.0], "elements": "O O O O O O O O O O Si O O Si O Si O Si Si Si O O Si O Si Si O O O O O O O O O Si Si Si Si O O O O Si Si Si Si O O O O O O Si O Si Si Si O Si Si O O O Si O O O O O O O Hf O O Hf O O O Hf Hf O Hf O Hf Hf Hf Hf O Hf O O Hf O O O Hf Hf Hf O O O O O O O O O O O O Hf Hf O Hf Hf O O O Hf O O Hf O O O O O Hf O O O O O O Hf O O Hf O O O O Hf O W Nd O O O O O O Nd Nd W O O O Nd O O O W O O O O O W", "tags": "00000010100110011001011100111000000101111111001101010010101110101011111111121122221111221121212211222221111222121122121111112121212212212211222211111111111111111111111111", "positions_angstrom": [[5.554, 1.892, 6.164], [6.562, 4.452, 5.656], [10.26, 9.547, 7.601], [0.335, 1.472, 8.72], [4.855, 10.169, 7.528], [3.696, 0.195, 5.188], [0.99, 2.556, 11.831], [0.95, 10.071, 5.274], [1.695, 4.248, 15.005], [6.982, 8.707, 7.629], [5.445, 3.518, 6.458], [7.825, 0.546, 14.007], [2.912, 1.882, 9.58], [2.313, 3.588, 6.092], [0.058, 5.784, 7.867], [3.543, 7.136, 9.521], [4.867, 0.253, 15.221], [0.138, 5.9, 6.252], [1.889, 1.726, 8.324], [1.269, 9.714, 13.545], [4.656, 7.613, 8.433], [2.446, 6.156, 8.824], [1.304, 8.53, 10.719], [7.865, 3.61, 9.667], [2.177, 0.62, 5.648], [10.296, 10.442, 8.93], [4.927, 3.616, 10.486], [1.283, 8.639, 12.311], [6.868, 1.309, 10.597], [8.821, 9.131, 5.571], [3.919, 3.954, 6.0], [5.776, 3.847, 8.048], [0.394, 7.495, 5.902], [2.238, 0.575, 7.256], [6.264, 9.827, 5.388], [3.549, 2.799, 10.754], [7.304, 8.705, 6.016], [10.287, 1.879, 12.65], [0.873, 5.958, 9.23], [0.557, 4.982, 12.742], [8.713, 10.443, 9.373], [4.122, 6.35, 10.8], [6.424, 8.501, 14.366], [1.149, 4.134, 11.512], [7.601, 5.665, 6.098], [6.919, 4.729, 8.852], [7.399, 10.3, 10.313], [2.786, 10.416, 13.507], [7.612, 5.646, 7.72], [2.811, 8.444, 10.121], [9.173, 5.46, 5.651], [7.823, 9.392, 11.598], [2.057, 3.175, 7.639], [10.387, 9.056, 6.058], [0.685, 9.881, 10.123], [5.102, 0.3, 6.044], [5.162, 5.153, 11.047], [5.566, 8.991, 8.394], [0.521, 4.655, 10.122], [0.284, 4.416, 14.272], [7.758, 2.613, 10.962], [7.103, 7.134, 5.561], [6.395, 5.634, 10.087], [1.957, 2.213, 5.225], [6.135, 3.812, 13.41], [1.336, 4.87, 5.742], [0.213, 0.42, 13.15], [7.218, 3.364, 12.292], [5.336, 5.024, 12.666], [0.476, 7.255, 10.135], [9.12, 1.93, 11.538], [6.053, 9.533, 9.811], [4.6, 2.849, 19.033], [10.086, 1.642, 19.115], [10.139, 4.326, 19.191], [1.285, 7.248, 23.234], [6.589, 2.11, 19.286], [8.19, 6.992, 21.041], [8.285, 5.882, 24.71], [10.035, 4.583, 24.339], [4.788, 1.999, 23.238], [4.788, 5.88, 24.707], [10.093, 5.773, 20.608], [8.335, 1.7, 21.107], [1.224, 3.044, 19.644], [8.076, 8.059, 19.13], [6.533, 9.832, 24.336], [6.538, 4.586, 24.337], [6.472, 9.534, 18.939], [6.537, 0.48, 20.555], [6.534, 8.359, 22.945], [8.081, 4.48, 20.547], [1.284, 1.997, 23.239], [1.408, 6.976, 20.93], [1.284, 8.688, 24.76], [8.283, 0.63, 24.714], [4.783, 8.262, 19.366], [10.087, 0.313, 20.699], [10.033, 9.834, 24.338], [3.036, 3.109, 22.953], [10.036, 3.109, 22.951], [8.282, 8.689, 24.757], [4.789, 3.439, 24.764], [5.492, 10.303, 12.644], [1.198, 9.661, 20.672], [4.785, 6.968, 21.122], [4.939, 4.391, 20.466], [4.782, 0.63, 24.709], [10.035, 8.359, 22.947], [3.035, 8.36, 22.947], [2.815, 1.639, 19.209], [8.285, 7.247, 23.232], [3.072, 5.576, 20.641], [0.671, 9.844, 18.025], [4.784, 7.248, 23.233], [3.036, 4.583, 24.34], [1.232, 1.705, 21.188], [1.286, 5.878, 24.708], [4.87, 9.686, 20.86], [6.467, 5.629, 20.741], [10.011, 7.372, 19.306], [10.043, 1.112, 16.127], [1.486, 8.098, 19.0], [3.128, 9.354, 19.094], [8.286, 3.44, 24.764], [8.464, 9.725, 20.343], [10.032, 5.83, 22.752], [3.264, 6.807, 19.045], [8.285, 1.997, 23.239], [7.962, 3.622, 17.45], [1.285, 3.437, 24.767], [3.028, 0.581, 22.753], [2.847, 4.163, 19.144], [3.035, 5.832, 22.753], [10.031, 0.581, 22.754], [3.037, 0.238, 20.636], [4.785, 8.688, 24.76], [6.532, 0.582, 22.753], [8.469, 2.981, 19.291], [4.741, 1.684, 21.011], [1.282, 0.629, 24.712], [6.537, 5.831, 22.75], [6.538, 3.11, 22.95], [3.034, 9.835, 24.338], [1.264, 2.832, 17.523], [0.969, 0.998, 17.158], [8.158, 2.251, 15.522], [5.009, 8.552, 17.184], [7.245, 0.269, 16.636], [1.05, 9.001, 14.921], [9.778, 5.34, 15.106], [4.9, 4.183, 17.498], [3.767, 1.752, 11.95], [6.822, 5.463, 16.794], [10.135, 7.502, 15.855], [4.377, 0.819, 13.434], [6.42, 6.746, 19.038], [5.271, 2.482, 13.862], [1.339, 6.912, 17.325], [2.533, 4.948, 16.961], [4.817, 1.002, 17.835], [1.286, 4.517, 21.066], [6.854, 4.254, 14.783], [5.562, 10.256, 16.841], [8.223, 7.428, 17.23], [2.294, 0.74, 16.126], [9.98, 2.912, 13.936], [2.737, 4.118, 11.269], [9.082, 8.484, 13.928], [7.641, 9.356, 13.464]]}, "notes_on_the_results": {"known_limit": "Where our DFT code holds a lanthanide's 4f shell in the core, it uses pslibrary's PAW files with an added f projector. That projector was set by agreement with VASP, so a repeat in VASP isn't wholly independent. "}, "run_times": ["melt and quench of 2 cells with the learned potential PET-MAD, 64 runs (170 atoms): 2,180 to 5,684 s each on 4 vCPUs (AMD EPYC, Intel Xeon).", "r²SCAN relaxation in our DFT code, 128 runs (170 atoms): 143 to 1,262 s each on 16 vCPUs (AMD EPYC, Intel Xeon).", "HSE06 single point in our DFT code, 4 runs (170 atoms): 430 to 771 s each on 16 vCPUs (AMD EPYC, Intel Xeon)."]}